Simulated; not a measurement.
{"formula": "Ba2Sr2Sb2S", "space_group": "I4/mmm", "property": "phonon spectrum", "method": {"name": "harmonic phonons by finite displacements in r²SCAN+rVV10", "program": "Our DFT code for the forces and phonopy 4.13 for the interpolation, with our own scripts for the force constants and sums", "known_error": "In our tests of r²SCAN, 11 of 136 crystals with a measured structure had an imaginary mode, and in 7 crystals whose lowest mode was at 20i to 73i cm⁻¹, VASP's lay within 9 cm⁻¹ of it."}, "notes": ["The force constants are from frozen waves at 4 distinct wavevectors, on a superlattice that is at least 10 Å across.", "The LO–TO splitting is from Born charges and ε∞ found by perturbation theory in our DFT code with r²SCAN.", "The optical frequencies at Γ are without the shift of the longitudinal modes.", "The zone's boundary is listed only where a wave doubles the cell.", "The dispersion's lines are in the reciprocal axes of the conventional cell, and run from Γ up to the wave that doubles the primitive cell. A point with * is interpolated, which is least sure for the lowest branches, and can make a real mode imaginary. At ζ = 0 the longitudinal modes have their shift for that direction.", "A negative frequency is an imaginary one.", "Wavevectors q are in the reciprocal axes of the conventional cell.", "The values leave out spin–orbit coupling.", "The remaining notes are on the crystal's structure and ground state.", "Without spin–orbit coupling, a narrow gap in r²SCAN+rVV10 of a compound of Sb, Te, Hg or Tl can be too wide as well as too narrow.", "With spin–orbit coupling a gap in r²SCAN+rVV10 is usually too narrow, so it needn't be nearer the real one than the gap without."], "caution": "Some of these results are doubtful; see the notes after them.", "values": {"has_imaginary_modes": true, "most_imaginary_frequency_cm-1": -37, "most_imaginary_at": "q = (1/2, 1/2, 0)", "highest_frequency_cm-1": 350, "optical_frequencies_at_gamma_cm-1": [27, 27, 50, 50, 54, 56, 56, 68, 68, 95, 99, 106, 106, 107, 117, 159, 338, 338], "highest_longitudinal_frequency_at_gamma_cm-1": 350, "frequencies_at_zone_boundary_cm-1": {"q = (1/2, 1/2, 0)": [-37, -26, 22, 29, 50, 64, 64, 68, 70, 73, 78, 80, 80, 102, 108, 120, 163, 186, 232, 319, 320], "q = (0, 0, 1)": [24, 24, 26, 26, 48, 48, 53, 53, 54, 68, 68, 69, 72, 81, 106, 106, 125, 137, 182, 338, 338], "q = (1/2, 0, 1/2)": [26, 35, 40, 44, 52, 57, 57, 65, 68, 73, 77, 79, 91, 98, 101, 108, 109, 161, 212, 322, 340]}, "dispersion_cm-1": {"(ζ, 0, 0)": {"ζ = 0": [0, 0, 0, 27, 43, 50, 50, 54, 56, 56, 68, 95, 99, 100, 106, 107, 116, 117, 159, 338, 350], "ζ = 1/4*": [23, 29, 36, 39, 43, 47, 57, 57, 62, 65, 70, 94, 95, 102, 106, 107, 112, 159, 161, 339, 340], "ζ = 1/2*": [24, 35, 40, 50, 50, 52, 57, 64, 69, 73, 77, 80, 95, 98, 98, 103, 112, 161, 212, 322, 340], "ζ = 3/4*": [14, 31, 39, 45, 51, 55, 56, 58, 61, 70, 75, 75, 83, 83, 103, 115, 126, 160, 168, 336, 339], "ζ = 1": [24, 24, 26, 26, 48, 48, 53, 53, 54, 68, 68, 69, 72, 81, 106, 106, 125, 137, 182, 338, 338]}, "(ζ, ζ, 0)": {"ζ = 0": [0, 0, 0, 27, 43, 50, 50, 54, 56, 56, 68, 95, 99, 100, 106, 107, 116, 117, 159, 338, 350], "ζ = 1/8*": [21, 25, 32, 33, 41, 46, 55, 58, 59, 64, 64, 95, 96, 103, 110, 114, 118, 129, 159, 336, 348], "ζ = 1/4*": [22, 30, 33, 40, 41, 45, 60, 61, 64, 72, 73, 90, 91, 106, 108, 111, 147, 160, 171, 329, 340], "ζ = 3/8*": [-27, -14, 30, 30, 49, 54, 63, 67, 67, 78, 78, 82, 83, 103, 108, 116, 162, 175, 213, 322, 328], "ζ = 1/2": [-37, -26, 22, 29, 50, 64, 64, 68, 70, 73, 78, 80, 80, 102, 108, 120, 163, 186, 232, 319, 320]}, "(0, 0, ζ)": {"ζ = 0": [0, 0, 0, 27, 27, 50, 50, 54, 56, 56, 68, 68, 99, 106, 106, 107, 115, 124, 186, 338, 338], "ζ = 1/4*": [8, 8, 19, 27, 27, 50, 50, 54, 56, 56, 68, 68, 96, 103, 106, 106, 118, 127, 186, 338, 338], "ζ = 1/2*": [16, 16, 27, 27, 38, 49, 49, 54, 55, 55, 68, 68, 89, 95, 106, 106, 122, 131, 184, 338, 338], "ζ = 3/4*": [21, 21, 27, 27, 48, 48, 54, 54, 54, 55, 68, 68, 83, 84, 106, 106, 124, 135, 182, 338, 338], "ζ = 1": [24, 24, 26, 26, 48, 48, 53, 53, 54, 68, 68, 69, 72, 81, 106, 106, 125, 137, 182, 338, 338]}}, "density_of_states": {"bin_width_cm-1": 20, "percent_of_modes": [3, 11, 17, 23, 9, 13, 3, 1, 6, 1, 2, 0, 0, 0, 0, 0, 8, 1], "percent_imaginary": 2.3}, "mean_frequency_cm-1": null, "zero_point_energy_meV_per_atom": null, "vibrational_entropy_J_per_K_mol_atoms": null, "isochoric_heat_capacity_J_per_K_mol_atoms": null}, "structure": {"cell": {"a": 5.478, "c": 18.052}, "sites": [["Ba", "4e", 0, 0, 0.1763], ["Sr", "4c", 0, 0.5, 0], ["Sb", "4e", 0, 0, 0.3702], ["S", "2a", 0, 0, 0]], "relaxed_in": "r²SCAN+rVV10", "starting_structure": "a calculated one from the Alexandria database"}, "ground_state": {"method": "r²SCAN+rVV10", "program": "our DFT code", "energy_above_hull_meV_per_atom": 45, "magnetic_order": "none"}, "notes_on_the_results": {"notes": ["There are imaginary modes at 1 of the 4 wavevectors that were calculated. The lowest calculated mode is 37i cm⁻¹ at q = (1/2, 1/2, 0). It has 100% of its kinetic energy on Sr, and moves the atoms mostly perpendicular to c. Sr moves furthest. So the crystal would distort at 0 K, unless zero-point motion prevents it. Heat can make such a structure stable, which harmonic phonons can't show.", "The sums over the modes don't count as values, since they need every mode to be real. With every imaginary mode, which is 2.3% of all, taken as a real one of the same size, the sums over the zone give a mean frequency of 104 cm⁻¹, a zero-point energy of 19.4 meV per atom, and at 298 K an entropy of 49.6 and a heat capacity of 24.1 J/(K·mol of atoms). The lowest gap in the spectrum runs from 232 to 319 cm⁻¹."]}, "run_times": {"this_property": ["Our DFT code, r²SCAN+rVV10 single point (7 atoms, 256 k-points): 25 s on 4 vCPUs (Intel Xeon).", "Our DFT code, r²SCAN+rVV10 single point, 24 runs: from 14 s (7 atoms, 256 k-points) to 66 s (14 atoms, 128 k-points) on 16 vCPUs (Intel Xeon), summing to 16 min.", "Our DFT code, r²SCAN DFPT permittivity and Born charges with their ground state (7 atoms, 100 k-points, 11×11×11 k-mesh for the density and further k-points of its own for the field's response): 2.3 min on 16 vCPUs (Intel Xeon).", "phonopy, phonon spectrum and thermal properties from given force constants (7 atoms): 2 s on 4 vCPUs (Intel Xeon).", "phonopy, phonon density of states from given force constants (7 atoms): 2 s on 4 vCPUs (Intel Xeon).", "phonopy, phonon dispersion from given force constants (7 atoms): 1 s on 4 vCPUs (Intel Xeon).", "Together these used 5.0 vCPU-hours."]}}